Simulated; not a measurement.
{"formula": "Ba2CoIr", "space_group": "R3m", "property": "Bader charges", "method": {"name": "r²SCAN+rVV10, with Bader's analysis of the density", "program": "our DFT code", "known_error": "In our tests on over 100 crystals, our DFT code's and VASP's mean charges of an element differed by 0.01 e in the median, and by about 0.3 e at most, in perchlorates, where our DFT code's match a calculation with all the electrons."}, "notes": ["A Bader charge is not an oxidation state: in a salt it's usually smaller, and in an alloy it also counts how the atoms share the space.", "Our own script averages the atoms' charges, and gives any maximum of the density on a bond between two like atoms of a non-metal or metalloid to those atoms.", "Electrons between the atoms, as in an electride, count as an atom's unless the density has a maximum there.", "The values leave out spin–orbit coupling.", "The remaining notes are on the crystal's structure and ground state.", "r²SCAN puts the magnetic metals Cr, Fe and Co too low in energy beside many of their compounds, so one that has been made can seem unstable, most of all where that element is among its competing phases.", "r²SCAN+rVV10 can give a metal moments that are too large, or that the real one lacks, and can choose the wrong order."], "structure": {"cell": {"a": 4.218, "c": 25.637}, "sites": [["Ba", "3a", 0, 0, 0], ["Ba", "3a", 0, 0, 0.1694], ["Co", "3a", 0, 0, 0.4179], ["Ir", "3a", 0, 0, 0.7515]], "relaxed_in": "r²SCAN+rVV10", "starting_structure": "a calculated one from the Alexandria database"}, "values": {"mean_charges_e": {"Ba": 0.86, "Co": -0.17, "Ir": -1.45}, "mean_basin_volumes_Å3": {"Ba": 41.0, "Co": 17.6, "Ir": 29.2}, "electrons_outside_the_atoms_per_formula_unit": 0.08}, "ground_state": {"method": "r²SCAN+rVV10", "program": "our DFT code", "energy_above_hull_meV_per_atom": 106, "magnetic_order": "ferromagnetic"}, "notes_on_the_results": {"notes": ["The density has maxima away from the nuclei, whose 0.08 electrons per formula unit belong to no atom.", "The basins leave out 2% of the cell, where the density is under 0.001 electrons per bohr³ or belongs to no atom."]}, "run_times": {"this_property": ["Our DFT code, r²SCAN+rVV10 single point with Bader charges (4 atoms, 2,000 k-points, spin-polarised): 29 s on 16 vCPUs (AMD EPYC)."]}}